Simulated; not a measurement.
{"formula": "Cs2AsBrCl6", "space_group": "Fm-3m", "property": "refractive index and optical absorption", "method": {"name": "r²SCAN+rVV10 by independent particles, moved to HSE06's gap, without excitons, local fields, phonons or spin–orbit coupling", "program": "dft", "known_error": "In our tests on 54 crystals with direct gaps over 1.2 eV, it missed the refractive index measured below the gap by 3% on average, while Abbe numbers were about a quarter too high, and absorption near the edge was often only half the measured."}, "caution": "Some of these results are doubtful; see the notes after them.", "structure": {"cell": {"a": 10.729}, "sites": [["Cs", "8c", 0.25, 0.25, 0.25], ["As", "4a", 0, 0, 0], ["Br", "4b", 0.5, 0.5, 0.5], ["Cl", "24e", 0.2169, 0, 0]], "relaxed_in": "r²SCAN+rVV10", "starting_structure": "a calculated one from the Materials Project"}, "values": {"refractive_index_at_long_wavelengths": 2.87, "electronic_permittivity": 8.25, "refractive_index_at_589_nm": 0.54, "abbe_number": null, "onset_of_direct_absorption_at_1_per_μm_eV": 1.09, "onset_above_band_gap_eV": 0.52, "onset_of_direct_absorption_at_10_per_μm_eV": 1.3, "direct_absorption_at_589_nm_per_μm": 56, "efficiency_of_an_ideal_solar_cell_0.5_μm_thick_by_direct_absorption_percent": 12.0}, "ground_state": {"method": "r²SCAN+rVV10", "program": "dft", "energy_above_hull_meV_per_atom": 71, "magnetic_order": "none"}, "notes_on_the_results": {"notes": ["Every transition is moved up by 0.39 eV, which makes the least direct gap 1.07 eV, as in HSE06. The band gap in HSE06 is 0.57 eV, and without phonons nothing is absorbed between the two.", "The transition across r²SCAN+rVV10's least direct gap, at X, is allowed: its Kane energy 2|p|²/m is 1.46 eV, as a mean over polarisations.", "Up to 8 eV, the mean ε₂, smoothed by 0.1 eV, has peaks of 23 at 1.6 eV, 0.65 at 3.1 eV, 4.3 at 5.2 eV and 2.4 at 6.9 eV.", "Light of 589 nm lies above the direct gap, so the index there is the real part of a complex one, which we haven't tested and which can change fast with the wavelength. The index doesn't rise from 656 nm to 486, where it is 1.88 and 0.34, so it has no Abbe number.", "Sunlight (AM1.5G) offers 63.8 mA/cm² above the band gap of 0.57 eV, of which a film 500 nm thick on a mirror, with no reflection at its front, absorbs 44.2 by direct transitions. With only the radiative loss of a perfect absorber with that gap, a film's efficiency would be 12.0%. With so indirect a gap a real film also absorbs with a phonon's help, as silicon does, and could be far more efficient.", "Spin–orbit coupling, which is left out, narrows the least direct gap by 0.08 eV, and may move the onsets by as much.", "The onsets share the error of HSE06's gap. In our tests on 27 semiconductors to which it gave under 1 eV, HSE06 missed the measured gap by 0.2 eV on average.", "The remaining notes are on the crystal's structure and ground state.", "In r²SCAN+rVV10, a gap as narrow as this crystal's is often half the real one, or less."]}, "run_times": {"this_property": ["HSE06 single point with band energies (10 atoms, 4×4×4 k-mesh, bands at 1 k-point): 23 s on 16 vCPUs (Intel Xeon).", "r²SCAN+rVV10 single point with independent-particle optics (10 atoms, 5×5×5 k-mesh, 96 bands, k·p interpolation between the k-points): 23 s on 4 vCPUs (Intel Xeon).", "r²SCAN+rVV10 single point with independent-particle optics (10 atoms, 5×5×5 k-mesh, 1 k-point for the optics, 17 empty bands): 18 s on 4 vCPUs (Intel Xeon).", "Together these used 8.9 vCPU-minutes."]}}